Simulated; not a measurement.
{"formula": "Fe4Ni5Rh2", "space_group": "P-1", "property": "magnetocrystalline anisotropy and orbital moments", "method": {"name": "r²SCAN with spin–orbit coupling, in the projected form, by second variation, summed by tetrahedra, without the spins' canting", "program": "dft", "known_error": "On 20 ferromagnetic metals in our tests, given their measured structures and orders, it had the measured easy direction for 16 and the anisotropy constant within a factor of two for 10, but another order can reverse its sign. r²SCAN has no unique form for spins that can tilt. On 60 random magnets with small cells, in the DFT code but with smearing, older PAW data and coarser k-meshes, the spin–orbit part in its multicollinear form, which we trust less, differed from the projected form's by a median of 21%, and had the other sign for 6."}, "notes": ["The anisotropy field is 2K/M, the magnetic hardness is √(K/μ₀M²), and the bound on the energy product is for a coercivity as large as that field.", "The anisotropy is for 0 K, and includes the dipolar energy. We haven't tested the orbital moments against measurements.", "An element's sites are numbered as they come in the structure.", "The remaining notes are on the crystal's structure and ground state.", "r²SCAN puts the magnetic metals Cr, Fe and Co too low in energy beside many of their compounds, so one that has been made can seem unstable, most of all where that element is among its competing phases.", "r²SCAN can give a metal moments that are too large, or that the real one lacks, and can choose the wrong order."], "caution": "The crystal's structure or ground state is in some doubt; see the notes after the results.", "structure": {"cell": {"a": 4.397, "b": 4.434, "c": 6.781, "alpha": 84.44, "beta": 89.84, "gamma": 80.76}, "sites": [["Fe", "2i", 0.1871, 0.9079, 0.3726], ["Fe", "2i", 0.4475, 0.271, 0.9031], ["Ni", "1a", 0, 0, 0], ["Ni", "2i", 0.28, 0.3605, 0.5465], ["Ni", "2i", 0.3608, 0.8256, 0.7267], ["Rh", "2i", 0.0973, 0.4507, 0.187]], "relaxed_in": "r²SCAN", "starting_structure": "a calculated one from the Alexandria database"}, "values": {"anisotropy_constant_MJ_per_m3": 1.05, "anisotropy_energy_meV_per_magnetic_atom": 0.095, "easy_axis": "[−0.53 1 −0.48]", "hard_axis": "[−0.80 0.82 1]", "direction_is_clear_of_the_k_point_error": true, "anisotropy_field_T": 1.7, "magnetic_hardness_parameter": 0.75, "bound_on_the_energy_product_kJ_per_m3": 470, "spin_magnetisation_T": 1.54, "orbital_moments_μB": {"spins along [−0.53 1 −0.48]": {"Fe1": 0.065, "Fe2": 0.065, "Ni1": 0.054, "Ni2": 0.061, "Ni3": 0.053, "Rh": 0.052}, "spins along [1 0.53 0.08]": {"Fe1": 0.058, "Fe2": 0.058, "Ni1": 0.054, "Ni2": 0.056, "Ni3": 0.055, "Rh": 0.046}}}, "ground_state": {"method": "r²SCAN", "program": "dft", "energy_above_hull_meV_per_atom": 94, "magnetic_order": "ferromagnetic"}, "notes_on_the_results": {"notes": ["Spin–orbit coupling is added to the collinear state by second variation. In r²SCAN the spin moments within atomic spheres are Fe1 3.09, Fe2 3.12, Ni1 0.88, Ni2 0.81, Ni3 0.82, Rh 0.72 μB. The magnetic atoms are taken to be those of Fe1, Fe2, Ni1, Ni2 and Ni3.", "The easiest direction is [−0.53 1 −0.48]. Spins along [1 0.53 0.08] cost 0.095 meV per magnetic atom more, and along [−0.80 0.82 1], the hardest, 0.127. The barrier between the first two is K = 1.05 MJ/m³, to within about 0.04 from the k-points and how they are summed.", "In meV per magnetic atom, the energy along [1 0.53 0.08] less that along [−0.53 1 −0.48] is made of +0.099 from spin–orbit coupling in second variation with smearing, −0.004 from removing the smearing and +0.000 from the dipolar fields between the atoms (without a sample's shape). Half the change in each element's spin–orbit energy is Fe +0.035, Ni +0.002, Rh +0.061. That splits what two elements cause together equally between them, and would add up to the first part if second order were exact.", "Orbital moments are means over a site's atoms, projected on orthogonalised (Löwdin) atomic orbitals, in second variation, and positive where parallel to the atom's spin.", "The dipolar part is summed over the spin density of the run without spin–orbit coupling. It leaves out each atom's field on itself, taking an atom to be all the points that lie nearest to it. With touching spheres as the atoms, it would be −0.001 meV per magnetic atom, in place of +0.000.", "In its projected form, r²SCAN sees the spin density only along the direction that is being tested, so a tilt of the spins away from that direction has no exchange field. Symmetry lets the spins cant when they lie along some of these directions. The projected form leaves out the energy of that canting, which can exceed the whole anisotropy, and reverse its sign.", "The finest k-mesh has 2,592 points. The directions' energies are summed on it by tetrahedra, which have no smearing but converge more slowly with the k-mesh. The density, the spin and orbital moments and the elements' shares have a Gaussian smearing of 0.1 eV. The PAW data and the cutoff, of 561 eV, are the defaults of the DFT code.", "The remaining notes are on the crystal's structure and ground state.", "The ground state leaves out spin–orbit coupling, which is strong on Rh, and can change or remove the moments, and with them the order and any gap."]}, "run_times": {"this_property": ["r²SCAN single point (11 atoms, 324 k-points, spin-polarised): 45 s on 8 vCPUs (Intel Xeon).", "NumPy and SciPy, dipolar sum over the spin density: 3 s on 8 vCPUs (Intel Xeon).", "r²SCAN single point with force-theorem magnetic anisotropy, continued from the converged state (11 atoms, 324 k-points, 2,592-point k-mesh for the non-self-consistent bands, spin-polarised): 11 min on 8 vCPUs (Intel Xeon).", "Together these used 96 vCPU-minutes."]}}